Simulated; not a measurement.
{"material": "amorphous B₈₀C₂₀ at 1.972 g/cm³", "family": "covalent amorphous films", "design": {"base": "B", "second": "C", "second_percent": 20, "third": null, "third_percent": 0, "fourth": null, "fourth_percent": 0, "packing": 75}, "nominal_atomic_percent": {"B": 80.0, "C": 20.0}, "method": "Learned potentials (NEPs) cooled 6 melts of about 100 atoms (starting temperature 2800 to 3000 K) at 6.2 to 26 K/ps, at the design's density. Of several coolings of each, the amorphous one of lowest energy was annealed by the learned potential PET-MAD. The amorphous ones were 6 from NEP89. r²SCAN+rVV10 then relaxed each glass's atoms at 0 K. Springs hindered gas molecules from forming while it was hot, and where there is Si they also hinder any O from bonding to C or H. The density is an input. So fast a quench leaves far more dangling bonds than a real film has, and the composition may really crystallise or unmix. VASP then calculated the cells in r²SCAN+rVV10 at one k-point, without spin. A cell counts as relaxed if no force is over 0.15 eV/Å. A learned potential proposes how the ions follow a strain or a field, and directions in which it slides are pinned. That can leave one cell's modulus a fifth too high. The moduli are Voigt's averages, an upper bound. Neighbours are counted within 0.4 Å of the sum of their covalent radii but not across four-membered rings, and their means are over the atoms other than hydrogen. The mean bond length averages each kind of bond's median, and leaves out bonds to hydrogen. The formation energy is from the elements' crystals and molecules, whose runs had their own cutoff and k-meshes, with no correction. The electrons' responses are plain r²SCAN's. The spectrum is of independent electrons on a finer mesh, with the empty bands raised by HSE06's shift. The index is at 633 nm, from ε∞ in a finite field, with that spectrum's dispersion. A defect's absorption can pull a cell's index below √ε∞.", "check_against_measurements": {"summary": "Against measurements on deposited films, at their measured densities, this method's mean error, and its root-mean-square error in a change, were: Young's modulus 15% high and 31% (9 cases, and 4 with no value); index 31% high and 76% (10 cases, and 7 with no value); dielectric constant κ 4% low and 23% (13 cases, and 1 with no value). Over amorphous materials of all sorts, they were 1% high and 2% for 50 bond lengths, and 1% high and 13% for 53 coordination numbers. The index did no better than predicting no change. No formation energy or thermal conductivity was compared.", "properties": {"Young's modulus": {"bar": "missed, with an error in a change of 31%, against a bar of 22% and 143% for predicting no change", "least_change_taken_as_resolved": "37%"}, "dielectric constant κ": {"bar": "missed, with an error in a change of 23%, against a bar of 15% and 40% for predicting no change", "least_change_taken_as_resolved": "27%"}, "mean bond length": {"bar": "missed, with an error in a change of 2.7% among films, against a bar of 2% and 22% for predicting no change", "least_change_taken_as_resolved": "4%"}, "mean coordination number": {"bar": "missed, with an error in a change of 13% (15% among films), against a bar of 10% and 69% for predicting no change", "least_change_taken_as_resolved": "17%"}}, "failed": {"refractive index": "an error in a change of 76%, against a bar of 3.5% and 18% for predicting no change"}}, "density_g_per_cm3": {"mean": 1.972, "standard_error": 0.0, "cells": 6}, "youngs_modulus_gpa": {"mean": 239.579, "standard_error": 11.548, "cells": 4}, "mean_coordination": {"mean": 4.997, "standard_error": 0.043, "cells": 6}, "mean_bond_length_angstrom": {"mean": 1.744, "standard_error": 0.006, "cells": 6}, "formation_energy_ev_per_atom": {"mean": 0.348, "standard_error": 0.016, "cells": 6}, "pressure_gpa": {"mean": -6.971, "standard_error": 1.149, "cells": 6}, "reuss_lower_bound_on_youngs_modulus_gpa": 228.171, "neighbours": {"B": {"B": {"number": 4.375, "median_distance_angstrom": 1.805}, "C": {"number": 0.885, "median_distance_angstrom": 1.61}}, "C": {"B": {"number": 3.542, "median_distance_angstrom": 1.61}, "C": {"number": 0.4, "median_distance_angstrom": 1.462}}}, "notes_on_the_results": {"remarks": ["Cell 1 gave no response to a field. Its gap in r²SCAN is under 0.25 eV, which is too narrow for a finite field.", "Cell 2 gave no response to a field. The electrons didn't reach self-consistency.", "Cell 3 gave no response to a field. Its ε∞ was very uneven or far too large, as a level in the gap can make it, and is left out.", "Cell 4 gave no elastic constants. The learned potential, which proposes the ions' moves, kept sliding into other minima.", "Cell 4 gave no response to a field. Its ε∞ was very uneven or far too large, as a level in the gap can make it, and is left out.", "Cell 5 gave no elastic constants. The learned potential, which proposes the ions' moves, kept sliding into other minima.", "HSE06's highest filled and lowest empty levels at Γ, which may be a defect's, lie 0.52, 0.74, 0.67, 1.04 eV apart in the cells. It puts the six levels on each side of the gap 0.51 eV further apart, on average, than r²SCAN does."]}, "run_times": ["melt and quenches on learned NEPs in LAMMPS, and an anneal on PET-MAD-S 1.6, 6 runs (100 atoms): 3,590 to 4,437 s each on 4 vCPUs (AMD EPYC).", "r²SCAN+rVV10 relaxation in VASP, 6 runs (100 atoms): 479 to 974 s each on 16 vCPUs (AMD EPYC, Intel Xeon).", "r²SCAN response to a field in VASP, with no result, 2 runs: 41 to 2,541 s each on 16 vCPUs (AMD EPYC).", "r²SCAN+rVV10 elastic constants in VASP, 4 runs (100 atoms): 710 to 1,193 s each on 16 vCPUs (AMD EPYC, Intel Xeon).", "HSE06 levels in VASP, 4 runs (100 atoms): 29 to 69 s each on 16 vCPUs (AMD EPYC, Intel Xeon).", "r²SCAN optical spectrum in VASP, 4 runs (100 atoms): 140 to 256 s each on 16 vCPUs (AMD EPYC, Intel Xeon).", "r²SCAN response to a field in VASP, 2 runs (100 atoms): 1,014 to 1,369 s each on 16 vCPUs (AMD EPYC).", "r²SCAN+rVV10 force constants in VASP, 2 runs (100 atoms): 345 to 526 s each on 16 vCPUs (AMD EPYC, Intel Xeon).", "r²SCAN+rVV10 elastic constants in VASP, with no result, 2 runs: 261 to 419 s each on 16 vCPUs (AMD EPYC, Intel Xeon)."]}